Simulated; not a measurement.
{"formula": "Al2GeSe", "space_group": "I-42d", "property": "Seebeck coefficient against doping and temperature", "of": {"carriers": "electrons"}, "method": {"name": "Boltzmann equation at a constant relaxation time, on r²SCAN's bands with spin–orbit coupling", "program": "The DFT code and BoltzTraP2 26.3.1"}, "notes": ["BoltzTraP2 interpolated the bands from 307 k-points that symmetry leaves distinct, and misses further points near the edges by about 2 meV.", "Each mass is that of one parabolic band with as many electrons and the same conductivity or Seebeck coefficient.", "The values without an axis are for grains of all orientations side by side.", "While one sign of carrier conducts, the coefficient depends on how the relaxation time changes with energy, and not on its length. The second set of values has scattering in proportion to the density of states, which in doped crystals missed measurements by more, nearly always falling short, and sometimes had the wrong sign.", "Doping only moves the Fermi level in the static crystal's bands, which is crude at 10²¹ per cm³. Phonon drag and polarons are left out, and whether the crystal can be so doped or so heated isn't calculated.", "The remaining notes are on the crystal's structure and ground state.", "The gap in r²SCAN is typically 20 to 30% too narrow, by our tests."], "caution": "Some of these results are doubtful; see the notes after them.", "structure": {"cell": {"a": 5.723, "c": 11.576}, "sites": [["Al", "8d", 0.2317, 0.25, 0.125], ["Ge", "4a", 0, 0, 0], ["Se", "4b", 0, 0, 0.5]], "relaxed_in": "r²SCAN", "starting_structure": "a calculated one from the Alexandria database"}, "values": {"net_doping_per_cm3": [1e+18, 1e+19, 1e+20, 1e+21], "seebeck_coefficient_microvolt_per_K": {"300 K": [-441, -250, -102, -28], "600 K": [-549, -353, -175, -60], "900 K": [-613, -416, -229, -94]}, "seebeck_coefficient_with_scattering_by_density_of_states_microvolt_per_K": {"300 K": [-374, -189, -55, -11], "600 K": [-475, -281, -112, -22], "900 K": [-536, -339, -157, -37]}, "seebeck_coefficient_by_axis_microvolt_per_K": {"a": {"300 K": [-442, -252, -107, -30], "600 K": [-556, -360, -182, -64], "900 K": [-622, -425, -237, -97]}, "c": {"300 K": [-439, -248, -93, -21], "600 K": [-537, -341, -160, -50], "900 K": [-595, -398, -210, -84]}}, "conductivity_over_relaxation_time_1e18_per_ohm_m_s": {"300 K": [0.066, 0.66, 6.5, 52], "600 K": [0.065, 0.64, 6.3, 52], "900 K": [0.062, 0.62, 6.0, 51]}, "conductivity_over_relaxation_time_by_axis_1e18_per_ohm_m_s": {"a": {"300 K": [0.062, 0.62, 6.3, 58], "600 K": [0.063, 0.63, 6.3, 58], "900 K": [0.062, 0.62, 6.2, 57]}, "c": {"300 K": [0.074, 0.74, 7.0, 39], "600 K": [0.068, 0.68, 6.4, 39], "900 K": [0.061, 0.6, 5.7, 39]}}, "undoped_seebeck_coefficient_microvolt_per_K": {"900 K": -299}, "undoped_seebeck_coefficient_with_scattering_by_density_of_states_microvolt_per_K": {"900 K": -798}, "undoped_seebeck_coefficient_by_axis_microvolt_per_K": {"a": {"900 K": -306}, "c": {"900 K": -284}}, "undoped_conductivity_over_relaxation_time_1e18_per_ohm_m_s": {"900 K": 0.0012}, "undoped_conductivity_over_relaxation_time_by_axis_1e18_per_ohm_m_s": {"a": {"900 K": 0.0012}, "c": {"900 K": 0.0011}}, "undoped_carriers_of_each_sign_per_cm3": {"900 K": 1.3e+16}, "fermi_level_above_the_conduction_band_bottom_eV": {"300 K": [-0.06, 0.0, 0.11, 0.4], "600 K": [-0.19, -0.07, 0.08, 0.39], "900 K": [-0.34, -0.16, 0.04, 0.37]}, "conductivity_mass_in_electron_masses": {"300 K": [0.42, 0.43, 0.43, 0.54], "600 K": [0.44, 0.44, 0.45, 0.55], "900 K": [0.46, 0.46, 0.47, 0.55]}, "seebeck_mass_in_electron_masses": {"300 K": [0.66, 0.68, 0.79, 0.94], "600 K": [0.77, 0.78, 0.83, 1.0], "900 K": [0.84, 0.85, 0.88, 1.1]}, "highest_power_factor_over_relaxation_time_1e10_W_per_m_K2_s": {"300 K": 6.9, "600 K": 21, "900 K": 45}, "doping_at_that_power_factor_per_cm3": {"300 K": 1e+20, "600 K": 2e+20, "900 K": 1e+21}, "seebeck_coefficient_at_that_power_factor_microvolt_per_K": {"300 K": -90, "600 K": -120, "900 K": -94}, "with_a_coefficient_of_at_least_100_microvolt_per_K": {"highest_power_factor_over_relaxation_time_1e10_W_per_m_K2_s": {"300 K": 6.8, "900 K": 44}, "doping_at_that_power_factor_per_cm3": {"300 K": 1e+20, "900 K": 8e+20}, "seebeck_coefficient_at_that_power_factor_microvolt_per_K": {"300 K": -100, "900 K": -100}}, "gap_of_these_bands_eV": 1.53}, "ground_state": {"method": "r²SCAN", "program": "dft", "energy_above_hull_meV_per_atom": 13, "magnetic_order": "none"}, "notes_on_the_results": {"notes": ["The bands have a gap of 1.53 eV, against a gap of 1.54 eV without spin–orbit coupling.", "Within 0.3 eV of their bottom, the conduction bands have minima at the zone-boundary point k = (0, 0, 1) (one valley, shared by 2 bands) and at Γ (one valley, 0.09 eV higher). Here k is in the reciprocal axes of the conventional cell. Valleys with a barrier of under 15 meV between them count as one.", "The undoped values hang on the gap, and the coefficient above all on the assumption that electrons and holes have the same relaxation time. At 900 K they hold only for a perfect crystal, since a real one's defects can outnumber so few carriers. At 900 K the coefficient can be tens of μV/K off, since the sums count no state over 18 kT from the Fermi level. At 300 and 600 K the gap is too wide for the sums to give them.", "The highest power factor is sought among the dopings of 10¹⁷ to 10²¹ per cm³ that give the coefficient the carriers' own sign, and leave the Fermi level within 0.5 eV of the gap. At 900 K it is still rising at one of those limits. At 300 and 900 K its coefficient is under 100 μV/K in size, so the carriers' own conduction of heat would leave a poor thermoelectric."], "on_the_method": {"known_error": "In our only tests with gaps over 1 eV in r²SCAN, on three oxides and TiCoSb, whose gaps reach 2.2 eV, it fell short of all 14 measured coefficients, typically by a third."}}, "run_times": {"this_property": ["r²SCAN+SOC single point with band energies, 4 runs (8 atoms, 75 k-points): from 8 s (bands at 27 k-points) to 40 s (bands at 172 k-points) on 16 vCPUs (AMD EPYC), summing to 82 s.", "BoltzTraP2, band interpolation and Boltzmann transport (8 atoms, 18 bands, 307 irreducible k-points): 12 s on 4 vCPUs (AMD EPYC).", "BoltzTraP2, band interpolation and search for valleys (8 atoms, 18 bands, 307 irreducible k-points): 12 s on 4 vCPUs (AMD EPYC).", "Together these used 23 vCPU-minutes."]}}